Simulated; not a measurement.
{"material": "rutile TiO₂, as a (001) film clamped to the lattice of RhO₂", "wanted": "its permittivity, soft modes and gap, as a capacitor's dielectric", "series": ["rutile TiO₂, as a (hkl) film clamped to the lattice of RhO₂: the film's plane changes", "rutile TiO₂, as a (001) film clamped to the lattice of an electrode: the electrode changes", "rutile TiO₂, as a (001) film strained towards the lattice of RhO₂: the share of the misfit changes"], "method": "Plane-wave PAW DFT in VASP 6.6.1 (a patched build, r10), at 0 K and without spin, in a neutral periodic cell, Ti₈O₁₆. It has a cutoff of 600 eV, mostly the GW potentials, a correction for Pulay stress, and 16 k-points, moved a quarter of a step off Γ. The learned potential PET-MAD searched for distortions from 33 shaken starts, and PBEsol relaxed its lowest minimum. Each functional relaxed the atoms and the lattice itself, and went on downhill wherever a vibration at Γ was unstable, alone or with a strain, whose stiffness was taken from the learned potential. So only distortions with this cell's period were tried. The film is a bulk cell with no surfaces, which can stretch and shear out of its plane. Its strain is counted from the stress-free cell's lattice in the same functional, made tetragonal at its own volume, and is positive in tension. The electrode gives only its lattice, which is relaxed in that functional without spin. The misfit is between the two crystals' lattices, each averaged to its ideal phase's symmetry. Force constants are by central differences: along all 69 directions in PBEsol, and along the soft and polar ones (13 in r²SCAN+rVV10 and 13 in the LDA) in the others, with PBEsol's between the rest. Optical permittivities and Born charges are by perturbation theory, which VASP doesn't have for meta-GGAs. So each permittivity that is labelled r²SCAN+rVV10 has that functional's structure and forces, but PBEsol's optical part and Born charges on that structure. For fields of 1 MV/cm, the atoms are relaxed at fixed strain under the field's forces on their zero-field Born charges, with the symmetry that the field leaves. Gaps are on a finer mesh through Γ. A hybrid's is for the r²SCAN+rVV10 structure, as PBEsol's gap there plus the hybrid's change from it on a coarse mesh. The dielectric-dependent hybrid is PBE0 with its share of exact exchange set to 1 over PBEsol's mean optical permittivity there.", "definitions": "Permittivities are relative and at fixed strain, for one domain with classical ions at 0 K, and have no part from moving walls, hopping defects or carriers. a, b and c are the conventional axes of the ideal rutile structure, as this cell deforms them. Where it shears them, values along a, b and c are along the three perpendicular directions that lie nearest to them. A mean is a third of the trace. A numerical range is for every force constant being 0.1 eV/Å² stiffer or softer, and a permittivity is given as over a value where a direction that carries a dipole is too flat to resolve. The permittivity between two fields is the change in electric displacement over the change in field, each applied to the relaxed cell. An axis's soft mode is the lowest transverse vibration that gives at least a tenth of the ions' permittivity along it, or else the one that gives most. Where several give about a tenth, a slight change in the forces can change which that is. Even with no strain, a film's plane can split equal vibrations, and so their share. A negative frequency is an imaginary one. A polar distortion is one that allows a polarisation which the ions on their ideal sites wouldn't, and may be only a dopant's off-centring. Shifts are from the nearest ideal sites, less the anions' mean shift. Their polarisation has no part from the electrons, and includes that of the atoms that move around a dopant or vacancy, which isn't ferroelectricity. Space groups hold within 0.012 Å, and coordinations are Hoppe's effective ones. A cell's framework is the bonds of the cations on Ti's sites, up to 1.3 times each one's mean length. The cell counts as its phase while it keeps most of the ideal framework's bonds, gains few others, and keeps roughly its shape, so it may be tilted, distorted, or rebuilt around a dopant.", "known_errors": ["Against measurements, where the first method is judged by marks that were set beforehand. In these checks alone, a cell with any polar distortion counts as having a 1/ε of 0, since none of the measured crystals is ferroelectric.", "1/ε of rutile, anatase, SnO₂ and GeO₂ at room temperature, in r²SCAN+rVV10, PBEsol and the LDA: 7 values are off by a mean 27%, 31% and 21%, or with signs −23%, −31% and −19% (mark 20%). That misses.", "1/ε of rutile, titanates and BaZrO₃ under 50 K, in r²SCAN+rVV10, PBEsol and the LDA: 6 values are off by a mean 32%, 49% and 31%, or with signs −27%, −49% and −2.7% (mark 20%). That misses.", "1/ε between undoped oxides or their axes, in r²SCAN+rVV10, PBEsol and the LDA: 20 changes are off by 23%, 24% and 26% of their mean size (mark 50%); the sign is right in 20, 20 and 20 of 20 (mark 80%). That passes. Scored again afterwards, with each polar cell's own permittivity: 20 changes are off by 24%, 26% and 26% of their mean size; the sign is right in 20, 19 and 20 of 20.", "Anatase's soft mode under strain, with no measurement on strained rutile, in r²SCAN+rVV10, PBEsol and the LDA: 3 changes are off by 113%, 121% and 62% of their mean size (mark 50%); the sign is right in 3, 3 and 3 of 3 (mark 100%). That misses.", "SrTiO₃'s permittivity between ±1 MV/cm at room temperature, from a fit that is probably extrapolated, and which of two directions in rutile a field lowers more, in r²SCAN+rVV10, PBEsol and the LDA: 1 value is off by 39%, 54% and 17%, or with signs 39%, 54% and 17% (mark 30%); the sign is right in 1, 1 and 1 of 1 (mark 100%). That misses.", "Undoped oxides' soft modes at room temperature, in r²SCAN+rVV10, PBEsol and the LDA: 11 values are off by a mean 17%, 27% and 15%, or with signs −14%, −27% and −9% (mark 15%). That misses.", "Lattice constants from rutile to RuO₂, IrO₂ and SnO₂, in r²SCAN+rVV10, PBEsol and the LDA: 6 changes are off by 10%, 17% and 16% of their mean size (mark 20%); the sign is right in 6, 6 and 6 of 6 (mark 100%). That passes.", "Undoped oxides' lattice constants at room temperature, in r²SCAN+rVV10, PBEsol and the LDA: 12 values are off by a mean 0.2%, 0.3% and 1.2%, or with signs −0.2%, −0.3% and −1.2% (mark 0.5%). That passes.", "Undoped oxides' optical permittivity, which for the first method is PBEsol's on its structure, in r²SCAN+rVV10, PBEsol and the LDA: 7 values are off by a mean 15%, 16% and 15%, or with signs 15%, 16% and 15% (mark 10%). That misses.", "Undoped oxides' gaps, mostly optical ones, in HSE06, the dielectric-dependent hybrid, r²SCAN+rVV10, PBEsol and the LDA: 18 values are off by a mean 8%, 6%, 29%, 42% and 40%, or with signs −2.6%, 3.0%, −29%, −42% and −40% (mark 10%); 11 changes are off by 38%, 20%, 38%, 48% and 43% of their mean size (mark 50%); the sign is right in 10, 11, 10, 9 and 10 of 11 (mark 80%). That passes.", "Undoped rutile TiO₂ is much too soft here. Its permittivity in r²SCAN+rVV10 is about 270 along a and 440 along c, against a measured 90 and 167 at room temperature, and 115 and 251 at 4 K (Samara and Peercy). So it probably turns polar too readily with strain or dopants. In PBEsol even the stress-free crystal distorts, by its vibration at (½, ½, ¼), which the real one doesn't.", "A ferroelectric cell's permittivity is that of one frozen domain. So a dopant or strain that makes it more polar can lower it here, and yet raise it at room temperature, by bringing the Curie point nearer. No such permittivity has a check against measurements.", "A finer k-mesh moved a soft mode's force constant by up to 0.1 eV/Å² in rutile, anatase and SrTiO₃, which is about 3% of a permittivity of 100, and 30% of one of 1,000. Equivalent axes can differ by as much. Four cases were repeated whole on finer meshes, which moved their gaps by under 1%.", "In the first 63 repeats in Quantum ESPRESSO, with other potentials, PBEsol's 1/ε differed by a median 3%. Soft crystals differed more: KTaO₃'s permittivity was about 330 here and 2,500 there, and BaO's 109 and 75.", "The learned potential slightly favours polar forms. Of the first 135 cells that were searched again from another seed, two ended lower, by 1 and 4 meV per formula unit. "], "static_permittivity_normal_to_the_film": {"r²SCAN+rVV10": 251, "PBEsol": 391, "LDA": 205}, "static_permittivity_along_a_b_c": {"r²SCAN+rVV10": [160, 160, 251], "PBEsol": [204, 204, 391], "LDA": [143, 143, 205]}, "mean_static_permittivity": {"r²SCAN+rVV10": 190, "PBEsol": 266, "LDA": 164}, "optical_permittivity_along_a_b_c": {"PBEsol on the r²SCAN+rVV10 structure": [7.65, 7.65, 8.68], "PBEsol": [7.63, 7.63, 8.66], "LDA": [7.7, 7.7, 8.69]}, "normal to the film": {"static_permittivity's_numerical_range": {"r²SCAN+rVV10": [240, 263], "PBEsol": [364, 422], "LDA": [198, 213]}, "permittivity_between_fields_of_±1_MV_per_cm": {"r²SCAN+rVV10": 224, "PBEsol": 295, "LDA": 193}, "polarisation_gained_in_each_field_uC_per_cm2": {"r²SCAN+rVV10": [19.72, 19.72], "PBEsol": [26.02, 26.02], "LDA": [16.97, 16.97]}, "energy_stored_in_each_field_J_per_cm3": {"r²SCAN+rVV10": [9.33, 9.33], "PBEsol": [11.39, 11.39], "LDA": [8.2, 8.2]}}, "soft_mode_along_a_b_c_per_cm": {"r²SCAN+rVV10": [146, 146, 141], "PBEsol": [128, 128, 112], "LDA": [151, 151, 159]}, "its_share_of_the_ions'_permittivity": {"r²SCAN+rVV10": [0.96, 0.96, 1.0], "PBEsol": [0.96, 0.96, 1.0], "LDA": [0.94, 0.94, 1.0]}, "the_cell's_lowest_and_highest_optical_vibration_per_cm": {"PBEsol": [48, 845]}, "gap_eV": {"r²SCAN+rVV10": 2.25, "PBEsol": 1.87, "LDA": 1.86, "HSE06": 3.47, "dielectric-dependent hybrid": 3.03}, "dielectric-dependent_hybrid's_share_of_exact_exchange": 0.125, "space_group": {"r²SCAN+rVV10": "P4_2/mnm", "PBEsol": "P4_2/mnm", "LDA": "P4_2/mnm"}, "a_b_c_A": {"r²SCAN+rVV10": [4.472, 4.472, 3.003], "PBEsol": [4.467, 4.467, 2.997], "LDA": [4.428, 4.428, 2.978]}, "angles_deg": {"r²SCAN+rVV10": [90.0, 90.0, 90.0], "PBEsol": [90.0, 90.0, 90.0], "LDA": [90.0, 90.0, 90.0]}, "volume_per_formula_unit_A3": {"r²SCAN+rVV10": 30.02, "PBEsol": 29.91, "LDA": 29.2}, "mean_polar_shift_of_Ti_along_a_b_c_A": {"r²SCAN+rVV10": [0.0, 0.0, 0.0], "PBEsol": [0.0, 0.0, 0.0], "LDA": [0.0, 0.0, 0.0]}, "as_a_film": {"normal_along_a_b_c": [0.0, 0.0, 1.0], "electrode's_a_A": {"r²SCAN+rVV10": [4.472], "PBEsol": [4.467], "LDA": [4.428]}, "strain_of_a_that_sets_the_plane_percent": {"r²SCAN+rVV10": [-2.44], "PBEsol": [-2.74], "LDA": [-2.71]}, "mean_stress_in_the_plane_GPa": {"r²SCAN+rVV10": -10.4, "PBEsol": -10.8, "LDA": -11.7}, "energy_over_the_stress-free_cell_meV_per_formula_unit": {"r²SCAN+rVV10": 47.3, "PBEsol": 54.9, "LDA": 57.4}}, "what_explains_them_in_r²SCAN+rVV10": {"by_element": {"Ti": {"mean_bond_A": 1.938, "shortest_bond_A": 1.922, "coordination": 6.0, "largest_shift_A": 0.0, "mean_PBEsol_born_charge_along_a_b_c_e": [6.55, 6.55, 7.51]}, "O": {"largest_shift_A": 0.01, "mean_PBEsol_born_charge_along_a_b_c_e": [-3.27, -3.27, -3.75]}}, "framework's_bonds": {"ideal": 48, "lost": 0, "new": 0}, "valence_edge": {"over_the_mean_potential_at_the_oxygen_cores_eV": 122.85, "elements'_shares": {"O": 1.0}}, "conduction_edge": {"over_the_mean_potential_at_the_oxygen_cores_eV": 125.09, "elements'_shares": {"Ti": 0.97}}}, "changes": {"from": "rutile TiO₂, as a (001) film at 0% biaxial strain", "1000 over the static permittivity normal to the film": {"r²SCAN+rVV10": 1.7, "PBEsol": 1.5, "LDA": 1.9, "methods_agree_on_the_sign": "yes"}, "1000 over the mean static permittivity": {"r²SCAN+rVV10": 2.2, "PBEsol": 1.8, "LDA": 2.0, "methods_agree_on_the_sign": "yes"}, "the permittivity between fields of ±1 MV/cm normal to the film": {"r²SCAN+rVV10": -80.0, "PBEsol": -120.0, "LDA": -79.0, "methods_agree_on_the_sign": "yes"}, "the gap, in eV": {"r²SCAN+rVV10": 0.04, "PBEsol": 0.0, "LDA": 0.02, "HSE06": 0.07, "dielectric-dependent hybrid": 0.03, "methods_agree_on_the_sign": "too close to tell"}}, "r²SCAN+rVV10_structure": {"cell_A": [[4.472, 4.472, 0.0], [4.472, -4.472, 0.0], [-4.472, 0.0, -6.005]], "fractional_positions": {"Ti": "0.3750 0.8750 0.7500; 0.1250 0.6250 0.2500; 0.8750 0.3750 0.7500; 0.2500 0.2500 0.5000; 0.6250 0.1250 0.2500; 0.0000 0.0000 0.0000; 0.7500 0.7500 0.5000; 0.5000 0.5000 0.0000", "O": "0.3750 0.1789 0.7500; 0.3750 0.5711 0.7500; 0.0539 0.7500 0.5000; 0.4461 0.7500 0.5000; 0.1250 0.3211 0.2500; 0.1250 0.9289 0.2500; 0.1961 0.5000 0.0000; 0.8750 0.0711 0.7500; 0.8750 0.6789 0.7500; 0.5539 0.2500 0.5000; 0.9461 0.2500 0.5000; 0.6250 0.4289 0.2500; 0.3039 0.0000 0.0000; 0.6961 0.0000 0.0000; 0.6250 0.8211 0.2500; 0.8039 0.5000 0.0000"}}, "run_times": ["a search with the learned potential PET-MAD, 3 runs (12 to 24 atoms): 54 to 64 s each on 16 vCPUs (AMD EPYC).", "PBEsol relaxation in VASP, 7 runs (12 to 24 atoms): 181 to 986 s each on 16 vCPUs (AMD EPYC, Intel Xeon).", "PBEsol forces on displaced atoms in VASP, 9 runs (24 atoms): 512 to 931 s each on 16 vCPUs (AMD EPYC, Intel Xeon).", "r²SCAN+rVV10 relaxation in VASP, 4 runs (12 to 24 atoms): 1,055 to 1,550 s each on 16 vCPUs (AMD EPYC).", "PBEsol permittivity and Born charges by perturbation theory in VASP, 3 runs (24 atoms): 693 to 1,226 s each on 16 vCPUs (AMD EPYC).", "r²SCAN+rVV10 forces on displaced atoms in VASP, 4 runs (24 atoms): 730 to 789 s each on 16 vCPUs (AMD EPYC, Intel Xeon).", "r²SCAN+rVV10 relaxation under constant forces in VASP (24 atoms): 992 s on 16 vCPUs (AMD EPYC).", "r²SCAN+rVV10 levels on a fine mesh in VASP (24 atoms): 385 s on 16 vCPUs (Intel Xeon).", "PBEsol relaxation under constant forces in VASP (24 atoms): 577 s on 16 vCPUs (AMD EPYC).", "PBEsol levels on a fine mesh in VASP, 3 runs (24 atoms): 240 to 295 s each on 16 vCPUs (AMD EPYC).", "LDA relaxation in VASP, 3 runs (12 to 24 atoms): 252 to 1,297 s each on 16 vCPUs (AMD EPYC, Intel Xeon).", "LDA forces on displaced atoms in VASP, 2 runs (24 atoms): 286 to 674 s each on 16 vCPUs (AMD EPYC, Intel Xeon).", "LDA permittivity and Born charges by perturbation theory in VASP (24 atoms): 646 s on 16 vCPUs (AMD EPYC).", "LDA relaxation under constant forces in VASP (24 atoms): 201 s on 16 vCPUs (Intel Xeon).", "LDA levels on a fine mesh in VASP (24 atoms): 259 s on 16 vCPUs (AMD EPYC).", "HSE06 single point in VASP, 2 runs (24 atoms): 667 to 795 s each on 32 vCPUs (AMD EPYC).", "dielectric-dependent hybrid single point in VASP (24 atoms): 565 s on 32 vCPUs (AMD EPYC)."]}